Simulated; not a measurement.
{"formula": "In", "space_group": "Fm-3m", "property": "sound speeds, the Debye temperature, and rough estimates of the thermal conductivity", "method": {"name": "Christoffel's equation for sound, starting from the crystal as relaxed in PBE+D3", "program": "dft", "in_general": "The elastic constants, from strained cells in the ground state's own method, give the speeds and the Debye temperature. Cahill's model gives the conductivity of a glass, and Slack's formula a rough one for the crystal, with no scattering calculated and the anharmonicity guessed from Poisson's ratio. In our test on 51 measured crystals, with r²SCAN's elastic constants, Slack's was typically off by a factor of 2.6, either way. The ground state's own program gives the stresses. Our own scripts fit the elastic constants to them, and apply the published formulas."}, "caution": "Some of these results are doubtful; see the notes after them.", "values": {"longitudinal_sound_speed_of_a_polycrystal_in_km/s": null, "shear_sound_speed_of_a_polycrystal_in_km/s": null, "Debye_mean_of_the_sound_speeds_in_km/s": null, "highest_sound_speed_in_any_direction_in_km/s": null, "lowest_sound_speed_in_any_direction_in_km/s": null, "acoustic_impedance_of_a_polycrystal_in_MRayl": null, "Debye_temperature_from_the_elastic_constants_in_K": null, "least_lattice_thermal_conductivity_at_300_K_by_Cahill's_model_in_W/(m_K)": null, "lattice_thermal_conductivity_at_300_K_by_Slack's_formula_in_W/(m_K)": null}, "structure": {"cell": {"a": 4.705}, "sites": [["In", "4a", 0, 0, 0]], "relaxed_in": "PBE+D3", "starting_structure": "a measured one from the Crystallography Open Database"}, "notes_on_the_results": {"notes": ["Sound, from the elastic constants by the DFT code's PBE+D3: there are no speeds to give.", "Elastic constants in GPa (atoms relaxed under strains of about 2%): C₁₁ = 41.4, C₁₂ = 42.8, C₄₄ = 8.4.", "The crystal is mechanically unstable, and has no moduli: a strain in the proportions ε₁ = ε₂ = −0.5, ε₃ = 1 lowers its energy. That strain's stiffness is so near zero that a small error could reverse this."]}, "run_times": {"this_calculation": ["PBE+D3 relaxation in a fixed cell for the elastic constants, 2 runs (1 atom, 25×25×25 k-mesh, 1 step): 4 s each on 16 vCPUs (AMD EPYC).", "PBE+D3 relaxation in a fixed cell for the elastic constants, 2 runs (1 atom, 25×25×25 k-mesh, 1 step): 6 s each on 4 vCPUs (AMD EPYC).", "Together these used 2.9 vCPU-minutes."]}}